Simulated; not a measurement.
{"formula": "Tl3PdF6", "space_group": "I4/m", "property": "refractive index and optical absorption", "method": {"name": "r²SCAN by independent particles, moved to HSE06's gap, without excitons, local fields, phonons or spin–orbit coupling", "program": "dft", "known_error": "We have no test on magnets, and in our tests on 54 other crystals with direct gaps over 1.2 eV, it missed the refractive index measured below the gap by 3% on average."}, "notes": ["Spin–orbit coupling, which is left out, may change the gap and this spectrum.", "The onsets share the error of HSE06's gap. In our one test on a magnet of a 4d or 5d metal HSE06's gap was about 2 eV wider than the measured one, and in 44 magnetic insulators of 3d metals it missed by 0.7 eV on average.", "The remaining notes are on the crystal's structure and ground state.", "r²SCAN can choose the wrong magnetic order, or give one to a crystal that really has none."], "caution": "Some of these results are doubtful; see the notes after them.", "structure": {"cell": {"a": 6.2, "c": 9.577}, "sites": [["Tl", "2a", 0, 0, 0], ["Tl", "4d", 0, 0.5, 0.25], ["Pd", "2b", 0, 0, 0.5], ["F", "4e", 0, 0, 0.2707], ["F", "8h", 0.211, 0.3685, 0]], "relaxed_in": "r²SCAN", "starting_structure": "a calculated one from the Open Quantum Materials Database"}, "values": {"refractive_index_at_long_wavelengths": 2.05, "electronic_permittivity": 4.19, "refractive_index_at_589_nm": 2.35, "refractive_index_at_589_nm_by_polarisation": {"across c": 2.27, "along c": 2.48}, "birefringence_at_long_wavelengths": 0.123, "birefringence_at_589_nm": 0.239, "abbe_number": null, "onset_of_direct_absorption_at_1_per_μm_eV": 2.11, "onset_above_band_gap_eV": 0.13, "onset_of_direct_absorption_at_10_per_μm_eV": 2.71, "direct_absorption_at_589_nm_per_μm": 0.91, "efficiency_of_an_ideal_solar_cell_0.5_μm_thick_by_direct_absorption_percent": 18.5}, "ground_state": {"method": "r²SCAN", "program": "dft", "energy_above_hull_meV_per_atom": 57, "magnetic_order": "antiferromagnetic"}, "notes_on_the_results": {"notes": ["Every transition is moved up by 1.31 eV, which makes the least direct gap 2.07 eV, as in HSE06. The band gap in HSE06 is 1.98 eV, and without phonons nothing is absorbed between the two.", "The transition across r²SCAN's least direct gap is forbidden or nearly so: its Kane energy 2|p|²/m is under 0.01 eV. No transition at that point up to 3.0 eV higher has a mean Kane energy of 1 eV.", "Some polarisation reaches 1 per μm at 2.08 eV, and at 2.30 eV all of them do, a spread of 0.22 eV. By axis, it is first reached at 2.10 eV across c and 2.23 eV along c.", "Up to 9 eV, the mean ε₂, smoothed by 0.1 eV, has peaks of 4.4 at 2.8 eV, 2.8 at 3.7 eV, 1.2 at 4.7 eV and 5.9 at 7.2 eV.", "Light of 589 nm lies above the direct gap, so the index there is the real part of a complex one, which we haven't tested and which can change fast with the wavelength. The mean index rises by 0.1245 from 656 to 486 nm, for an Abbe number of 10.8, which doesn't count, since the crystal absorbs at or near those wavelengths.", "Sunlight (AM1.5G) offers 15.0 mA/cm² above the band gap of 1.98 eV, of which a film 500 nm thick on a mirror, with no reflection at its front, absorbs 12.0 by direct transitions. With only the radiative loss of a perfect absorber with that gap, a film's efficiency would be 18.5%. That is as uncertain as the absorption near the edge.", "The shift exceeds the gap that it corrects, so the strength of the absorption near the edge is uncertain. Where that absorption is strong, the index is uncertain too, even at long wavelengths. In a magnet one shift for all transitions is crude, and those within an ion's own shell, which colour many such crystals, are missing. Its magnetic order, with its orbitals, has less symmetry than the given structure, and so adds to any difference between polarisations. Domains, or warmth, would average that part out. With Tl, spin–orbit coupling could lower the edge by anything from almost nothing to about 1.2 eV, and no value from this spectrum is corrected for that. If p, d or f levels of Tl form a band edge, spin–orbit coupling mixes them, which can brighten a weak or forbidden transition, though not one that parity forbids, and can shrink the spread between polarisations.", "The order of its spins splits polarisations that the given structure makes alike, so the spread of the onsets is unsure, and the birefringence may owe something to that order.", "The remaining notes are on the crystal's structure and ground state.", "Without a U, the gap in r²SCAN of a compound with moments on an open d shell can be several times too narrow."]}, "run_times": {"this_property": ["HSE06 single point with band energies (20 atoms, 24 k-points, bands at 7 k-points, spin-polarised): 85 s on 16 vCPUs (Intel Xeon).", "r²SCAN single point with independent-particle optics (20 atoms, 108 k-points, 182 bands, k·p interpolation between the k-points, spin-polarised): 2.8 min on 16 vCPUs (Intel Xeon).", "r²SCAN single point with independent-particle optics (20 atoms, 108 k-points, 1 k-point for the optics, 38 empty bands, spin-polarised): 23 s on 16 vCPUs (AMD EPYC).", "Together these used 74 vCPU-minutes."]}}